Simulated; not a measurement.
{"material": "amorphous SiO₂/largely crystalline HfO₂ with an oxide layer of 50% Be and 50% Mg", "family": "dipole layers between amorphous silica and largely crystalline hafnia", "design": {"dopant": "Mg", "codopant": "Be", "share": 50}, "added_cations_1e14_per_cm2": {"Be": 3.63, "Mg": 3.63}, "method": "Learned potentials made this structure. NEP89 quenched the two films, and PET-MAD relaxed them, and then, with every mass set to 25 u, melted the middle of the stack at 5000 K, held it at 3200 K for 4.5 ps, cooled it to 1400 K in 9 ps and then to 100 K, and relaxed it. r²SCAN at 500 eV (PAW, Γ point, dipole correction) then relaxed it for up to 12 steps, towards 0.12 eV/Å. Atoms tagged 0 stayed where the potentials put them, and those tagged 2 moved as one body. The undoped stacks' and crystalline oxides' values were calculated beforehand in the DFT code, with the same PAW files. A threshold shift is the vacuum step of a blank, which is the same stack with a layer of HfO₂, less this stack's.", "check_against_measurements": "This method missed its check: for six elements, differences between mean shifts were 0.32 V off, where 0.25 was allowed and predicting no change gives 0.44. That supports a large change's direction, and not its size. The other quantities are unchecked. No measured shift was compared for Be.", "limits": "There is no silicon channel, gate metal or fixed charge, and the layer was put at the interface by hand. The potentials have no explicit long-range electrostatics. PET-MAD's energies favour large dipoles more than r²SCAN's do, so it probably exaggerates differences between layers. The slab's free faces can set its gap. The melt's height is fixed by an assumed volume for each oxide, which the added thickness mostly repeats.", "note": "This is one small glass. Its step scatters from glass to glass by 0.6 to 1.2 V, depending on the layer, so only the mean of many is a prediction. A state's shares are as the DFT code divides it among the atoms, and another division would give other shares.", "zero_of_the_shifts": "The blank only adds HfO₂ to HfO₂, which should shift nothing, yet its vacuum step lies 0.26 ± 0.05 V from that of the stack with no layer, for an unknown cause. So the zero of these shifts is unsure by about that much, and those from the blank were mostly more negative than the measured ones. This layer's mean shift is negative from the blank and positive from the stack with no layer, so the calculation doesn't show which way it moves a threshold.", "threshold_shift_of_all_cells_V": {"mean": -0.134, "standard_error": 0.073, "cells": 125, "mean_from_the_stack_with_no_layer": 0.137}, "r2SCAN": {"vacuum_step_hafnia_less_silica_eV": -2.683, "slab_gap_eV": 2.895, "highest_filled_state_shares": {"Si": 0.03, "O": 0.94, "Hf": 0.0, "Be": 0.0, "Mg": 0.02}, "lowest_empty_state_shares": {"Si": 0.0, "O": 0.43, "Hf": 0.57, "Be": 0.0, "Mg": 0.0}, "threshold_shift_V": 0.378, "largest_force_left_eV_per_angstrom": 0.043, "dopants": {"Be": {"effective_coordination_number": 3.34, "oxygen_bond_angstrom": 1.615, "share_of_its_oxygens_on_Si": 0.82, "share_of_its_oxygens_on_Hf": 0.36}, "Mg": {"effective_coordination_number": 4.11, "oxygen_bond_angstrom": 2.014, "share_of_its_oxygens_on_Si": 0.71, "share_of_its_oxygens_on_Hf": 0.53}}, "Si_O_Si_bridges": 38, "oxygens_on_one_Si": 21, "O_O_bonds": 0}, "structure_from_the_learned_potentials": {"cell_angstrom": [10.5, 10.5, 28.0], "elements": "Si O Si Si Si O O Si O O Si O O O O O Si O Si O O O O Si O Si Si O O O O Si O O O Si Si Si O O O Si Si Si Si O Si O O O O O O Si O O Si O O O O O O O O O Si O O Si O O Hf Hf O O O O Hf O Hf O O O O O O O Hf O O O O Hf Hf O O O Hf Hf O O Hf Hf O O O Hf O O O O O O O Hf Hf O Hf O O O O O O O O Hf O Hf O Hf Hf O O Hf O Hf O Hf O Hf Hf O Be O Mg Be Be O Mg Mg O Be O O O Mg O O", "tags": "0001010000011000011101010110001101000011101101101010110000110100111010112122212111221112112122221221222122112211222122111122111212112112212211111111111111111111", "positions_angstrom": [[4.517, 4.554, 6.279], [3.075, 4.313, 6.972], [4.161, 9.939, 6.296], [5.608, 7.293, 13.317], [8.043, 7.101, 6.362], [4.026, 0.718, 10.361], [4.951, 3.144, 5.622], [3.866, 0.668, 8.777], [1.1, 3.578, 8.639], [8.564, 9.489, 8.728], [5.426, 1.963, 6.639], [1.713, 1.648, 11.6], [8.186, 10.08, 11.325], [9.339, 2.092, 8.367], [1.422, 2.11, 6.532], [8.844, 5.83, 5.765], [1.598, 0.598, 7.112], [6.294, 4.582, 11.907], [6.394, 6.624, 16.318], [10.338, 0.438, 10.229], [9.036, 8.365, 6.424], [1.618, 10.241, 16.736], [6.899, 2.22, 7.205], [8.069, 0.803, 12.377], [2.257, 0.732, 8.591], [4.982, 5.319, 11.187], [9.293, 9.652, 10.203], [7.51, 6.721, 7.859], [4.508, 1.939, 7.993], [8.569, 0.456, 6.47], [2.572, 9.388, 11.636], [7.848, 5.408, 12.473], [5.689, 4.797, 7.386], [4.51, 3.16, 16.638], [2.621, 10.382, 6.077], [6.006, 6.187, 8.158], [9.541, 4.578, 6.481], [8.461, 1.982, 6.986], [3.727, 4.335, 11.227], [5.539, 5.945, 9.729], [9.292, 6.12, 13.274], [9.264, 9.726, 7.26], [3.315, 2.526, 15.745], [0.954, 6.244, 16.683], [1.624, 3.633, 7.086], [7.132, 1.956, 11.859], [0.087, 1.674, 11.199], [5.227, 0.574, 5.824], [10.116, 8.371, 10.546], [0.638, 4.596, 6.221], [6.496, 9.49, 16.364], [5.017, 7.252, 7.437], [1.616, 7.611, 17.259], [0.334, 5.906, 13.642], [9.304, 4.631, 8.114], [4.519, 5.859, 5.288], [5.155, 7.275, 5.811], [0.322, 10.137, 7.305], [6.196, 5.018, 16.716], [0.701, 4.322, 13.457], [6.736, 7.377, 5.427], [8.59, 3.848, 16.196], [4.384, 8.617, 5.39], [4.37, 9.854, 7.936], [7.074, 6.854, 12.822], [10.169, 3.122, 10.584], [2.917, 0.483, 11.516], [8.979, 3.137, 5.964], [7.825, 5.592, 18.784], [10.008, 3.449, 8.999], [7.913, 7.119, 16.466], [9.652, 1.544, 12.546], [3.698, 2.946, 21.192], [2.326, 3.918, 18.404], [8.942, 1.535, 20.707], [3.7, 1.574, 22.666], [1.951, 4.064, 20.89], [4.262, 0.271, 17.919], [0.2, 2.95, 21.187], [6.85, 3.337, 18.945], [5.524, 9.201, 18.042], [10.195, 5.763, 17.615], [5.447, 1.536, 20.706], [3.696, 6.834, 22.637], [2.53, 8.85, 13.947], [3.089, 2.996, 14.225], [6.785, 0.393, 18.709], [1.954, 9.321, 20.878], [5.776, 5.212, 18.915], [6.702, 1.824, 16.401], [7.199, 4.395, 22.71], [8.98, 1.835, 18.036], [3.695, 4.392, 22.712], [0.202, 8.204, 21.158], [5.447, 5.542, 22.276], [8.947, 4.061, 20.895], [4.597, 6.526, 12.277], [3.705, 9.63, 22.696], [8.952, 0.28, 22.284], [8.762, 0.002, 18.991], [5.447, 4.062, 20.9], [0.201, 4.394, 22.705], [7.202, 8.201, 21.162], [5.413, 1.829, 18.202], [0.198, 6.834, 22.63], [5.444, 6.789, 20.684], [3.793, 2.774, 19.118], [8.893, 3.896, 18.099], [5.456, 9.319, 20.881], [1.951, 6.794, 20.68], [10.462, 8.266, 19.077], [8.59, 5.351, 11.053], [7.196, 1.576, 22.667], [0.203, 9.632, 22.696], [0.201, 1.575, 22.657], [7.882, 0.28, 15.806], [3.703, 8.202, 21.16], [7.196, 6.834, 22.639], [6.655, 3.531, 15.393], [3.561, 8.422, 19.071], [2.193, 5.219, 16.864], [4.092, 8.45, 16.572], [8.943, 6.79, 20.681], [7.206, 9.631, 22.701], [7.45, 8.518, 19.048], [3.792, 5.329, 18.844], [9.782, 1.497, 15.429], [1.95, 5.542, 22.269], [0.4, 0.296, 18.93], [7.196, 2.948, 21.193], [1.114, 6.904, 12.576], [8.824, 7.226, 18.252], [8.948, 5.542, 22.271], [0.372, 3.376, 18.795], [7.831, 4.036, 13.638], [5.454, 0.28, 22.285], [1.955, 1.538, 20.705], [3.15, 9.726, 15.573], [8.951, 9.319, 20.879], [1.954, 0.28, 22.282], [0.588, 6.434, 15.15], [0.279, 1.312, 17.106], [1.685, 9.221, 18.539], [9.191, 9.896, 17.127], [1.877, 8.274, 12.631], [5.115, 8.812, 13.367], [2.432, 3.77, 12.534], [4.316, 1.795, 13.819], [6.529, 3.137, 12.597], [2.0, 2.509, 16.761], [9.866, 6.731, 11.291], [9.662, 3.059, 14.107], [3.932, 1.05, 15.324], [3.792, 9.42, 12.955], [3.803, 0.62, 12.874], [5.616, 2.702, 13.864], [5.622, 6.726, 14.909], [3.488, 6.908, 17.672], [7.777, 0.252, 13.867], [5.615, 7.022, 17.763]]}, "structure_after_r2SCAN": {"cell_angstrom": [10.5, 10.5, 28.0], "elements": "Si O Si Si Si O O Si O O Si O O O O O Si O Si O O O O Si O Si Si O O O O Si O O O Si Si Si O O O Si Si Si Si O Si O O O O O O Si O O Si O O O O O O O O O Si O O Si O O Hf Hf O O O O Hf O Hf O O O O O O O Hf O O O O Hf Hf O O O Hf Hf O O Hf Hf O O O Hf O O O O O O O Hf Hf O Hf O O O O O O O O Hf O Hf O Hf Hf O O Hf O Hf O Hf O Hf Hf O Be O Mg Be Be O Mg Mg O Be O O O Mg O O", "tags": "0001010000011000011101010110001101000011101101101010110000110100111010112122212111221112112122221221222122112211222122111122111212112112212211111111111111111111", "positions_angstrom": [[4.517, 4.554, 6.279], [3.075, 4.313, 6.972], [4.161, 9.939, 6.296], [5.897, 7.184, 13.112], [8.043, 7.101, 6.362], [4.102, 0.714, 10.358], [4.951, 3.144, 5.622], [3.866, 0.668, 8.777], [1.1, 3.578, 8.639], [8.564, 9.489, 8.728], [5.426, 1.963, 6.639], [1.822, 1.51, 11.594], [8.394, 9.86, 11.352], [9.339, 2.092, 8.367], [1.422, 2.11, 6.532], [8.844, 5.83, 5.765], [1.598, 0.598, 7.112], [6.509, 4.426, 11.694], [6.825, 6.643, 16.101], [10.458, 0.32, 10.159], [9.036, 8.365, 6.424], [2.023, 10.18, 16.346], [6.899, 2.22, 7.205], [8.24, 0.668, 12.281], [2.257, 0.732, 8.591], [5.137, 5.175, 11.116], [9.421, 9.531, 10.127], [7.51, 6.721, 7.859], [4.508, 1.939, 7.993], [8.569, 0.456, 6.47], [2.738, 9.245, 11.462], [8.071, 5.247, 12.228], [5.689, 4.797, 7.386], [4.932, 3.194, 16.386], [2.621, 10.382, 6.077], [6.006, 6.187, 8.158], [9.541, 4.578, 6.481], [8.461, 1.982, 6.986], [3.899, 4.18, 11.138], [5.596, 5.949, 9.726], [9.514, 5.978, 13.058], [9.264, 9.726, 7.26], [3.711, 2.482, 15.598], [1.332, 6.195, 16.414], [1.624, 3.633, 7.086], [7.303, 1.778, 11.674], [0.206, 1.555, 11.119], [5.227, 0.574, 5.824], [10.279, 8.239, 10.316], [0.638, 4.596, 6.221], [6.84, 9.45, 16.212], [5.017, 7.252, 7.437], [2.005, 7.552, 16.991], [0.556, 5.785, 13.427], [9.304, 4.631, 8.114], [4.519, 5.859, 5.288], [5.155, 7.275, 5.811], [0.322, 10.137, 7.305], [6.62, 5.032, 16.494], [0.925, 4.198, 13.322], [6.736, 7.377, 5.427], [8.944, 3.793, 15.934], [4.384, 8.617, 5.39], [4.37, 9.854, 7.936], [7.311, 6.708, 12.522], [10.279, 3.003, 10.562], [3.016, 0.358, 11.49], [8.979, 3.137, 5.964], [8.227, 5.631, 18.543], [10.008, 3.449, 8.999], [8.344, 7.129, 16.236], [9.793, 1.398, 12.471], [4.161, 2.995, 20.947], [2.726, 3.959, 18.225], [9.404, 1.584, 20.461], [4.163, 1.622, 22.421], [2.414, 4.113, 20.644], [4.675, 0.299, 17.927], [0.662, 2.998, 20.942], [7.311, 3.348, 18.716], [5.918, 9.212, 17.91], [10.572, 5.744, 17.359], [5.91, 1.584, 20.461], [4.159, 6.882, 22.392], [2.884, 8.489, 13.701], [3.352, 2.847, 14.075], [7.276, 0.402, 18.487], [2.416, 9.369, 20.633], [6.189, 5.229, 18.668], [7.073, 1.814, 16.23], [7.662, 4.443, 22.465], [9.471, 1.826, 17.767], [4.158, 4.44, 22.467], [0.665, 8.252, 20.913], [5.91, 5.591, 22.03], [9.41, 4.11, 20.65], [4.789, 6.316, 12.285], [4.168, 9.678, 22.451], [9.414, 0.328, 22.038], [9.256, 0.023, 18.759], [5.91, 4.11, 20.655], [0.664, 4.443, 22.46], [7.664, 8.249, 20.917], [5.863, 1.822, 18.034], [0.661, 6.882, 22.385], [5.907, 6.838, 20.439], [4.275, 2.876, 18.885], [9.302, 3.906, 17.838], [5.919, 9.367, 20.636], [2.414, 6.842, 20.434], [10.927, 8.301, 18.832], [8.837, 5.173, 10.821], [7.659, 1.624, 22.422], [0.666, 9.68, 22.451], [0.664, 1.624, 22.412], [8.224, 0.238, 15.691], [4.166, 8.25, 20.914], [7.659, 6.883, 22.393], [6.929, 3.482, 15.185], [4.007, 8.388, 18.842], [2.554, 5.152, 16.608], [4.383, 8.582, 16.398], [9.406, 6.839, 20.435], [7.668, 9.679, 22.456], [7.868, 8.507, 18.831], [4.198, 5.39, 18.586], [10.131, 1.402, 15.192], [2.413, 5.591, 22.023], [0.914, 0.295, 18.615], [7.659, 2.996, 20.948], [1.32, 6.726, 12.305], [9.267, 7.264, 18.016], [9.411, 5.59, 22.026], [0.774, 3.476, 18.658], [8.062, 3.917, 13.406], [5.917, 0.328, 22.04], [2.418, 1.586, 20.459], [3.535, 9.664, 15.14], [9.414, 9.368, 20.634], [2.417, 0.328, 22.037], [0.889, 6.374, 14.899], [0.728, 1.239, 16.785], [2.179, 9.216, 18.196], [9.597, 9.81, 16.928], [2.114, 8.051, 12.415], [5.417, 8.713, 13.04], [2.613, 3.618, 12.422], [4.584, 1.674, 13.684], [6.749, 2.992, 12.401], [2.431, 2.469, 16.647], [10.095, 6.589, 11.058], [9.884, 2.996, 13.964], [4.349, 1.005, 15.241], [4.015, 9.128, 12.655], [3.892, 0.402, 12.886], [5.862, 2.604, 13.685], [6.002, 6.759, 14.728], [3.91, 6.908, 17.368], [7.918, 0.213, 13.793], [6.008, 7.056, 17.506]]}, "run_times": ["melt and quench of 2 cells with the learned potential PET-MAD, 64 runs (160 atoms): 2,148 to 7,943 s each on 4 vCPUs (AMD EPYC, Intel Xeon).", "r²SCAN relaxation, 126 runs (160 atoms): 101 to 791 s each on 16 vCPUs (AMD EPYC, Intel Xeon).", "HSE06 single point, 4 runs (160 atoms): 426 to 880 s each on 16 vCPUs (AMD EPYC, Intel Xeon)."]}